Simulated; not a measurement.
{"material": "amorphous SiO₂/largely crystalline HfO₂ with an oxide layer of 75% Pr and 25% P", "family": "dipole layers between amorphous silica and largely crystalline hafnia", "design": {"dopant": "Pr", "codopant": "P", "share": 25}, "added_cations_1e14_per_cm2": {"P": 1.81, "Pr": 5.44}, "method": "Learned potentials made this structure. NEP89 quenched the two films, and PET-MAD relaxed them, and then, with every mass set to 25 u, melted the middle of the stack at 5000 K, held it at 3200 K for 4.5 ps, cooled it to 1400 K in 9 ps and then to 100 K, and relaxed it. r²SCAN in our DFT code at 500 eV (PAW, Γ point, dipole correction) then relaxed it for up to 12 steps, towards 0.12 eV/Å. Atoms tagged 0 stayed where the potentials put them, and those tagged 2 moved as one body. The undoped stacks' and crystalline oxides' values were calculated beforehand in our DFT code, with the same PAW files. A threshold shift is the vacuum step of a blank, which is the same stack with a layer of HfO₂, less this stack's. The learned potential is poor for open 4f shells, so it melted La in place of Pr, and only the DFT relaxation tells the two apart. There Pr is trivalent, with its 4f electrons held in the core, so their levels are left out of the gap. In trials with P alone, no chain of bonds joined the silica to the hafnia in 3 of 16 cells. The shift of such a cell is that of two separate faces with the oxide between them, and not of a bonded gate stack.", "check_against_measurements": "This method missed its check: for six elements, differences between mean shifts were 0.32 V off, where 0.25 was allowed and predicting no change gives 0.44. That supports a large change's direction, and not its size. The other quantities are unchecked. No measured shift was compared for P. No measured shift was compared for Pr.", "limits": "There is no silicon channel, gate metal or fixed charge, and the layer was put at the interface by hand. The potentials have no explicit long-range electrostatics. PET-MAD's energies favour large dipoles more than r²SCAN's do, so it probably exaggerates differences between layers. The slab's free faces can set its gap. The melt's height is fixed by an assumed volume for each oxide, which the added thickness mostly repeats.", "note": "This is one small glass. Its step scatters from glass to glass by 0.6 to 1.2 V, depending on the layer, so only the mean of many is a prediction. A state's shares are as our DFT code divides it among the atoms, and another division would give other shares.", "caution": "Some of these results are doubtful; see the notes after them.", "zero_of_the_shifts": "The blank only adds HfO₂ to HfO₂, which should shift nothing, yet its vacuum step lies 0.26 ± 0.05 V from that of the stack with no layer, for an unknown cause. So the zero of these shifts is unsure by about that much, and those from the blank were mostly more negative than the measured ones.", "threshold_shift_of_all_cells_V": {"mean": -0.484, "standard_error": 0.085, "cells": 127, "mean_from_the_stack_with_no_layer": -0.223}, "r2SCAN": {"vacuum_step_hafnia_less_silica_eV": -1.822, "slab_gap_eV": 4.051, "highest_filled_state_shares": {"Si": 0.04, "O": 0.94, "Hf": 0.0, "Pr": 0.02, "P": 0.0}, "lowest_empty_state_shares": {"Si": 0.0, "O": 0.39, "Hf": 0.6, "Pr": 0.0, "P": 0.0}, "threshold_shift_V": 0.044, "largest_force_left_eV_per_angstrom": 2.796, "dopants": {"P": {"effective_coordination_number": 3.95, "oxygen_bond_angstrom": 1.539, "share_of_its_oxygens_on_Si": 0.25, "share_of_its_oxygens_on_Hf": 0.38}, "Pr": {"effective_coordination_number": 5.02, "oxygen_bond_angstrom": 2.381, "share_of_its_oxygens_on_Si": 0.4, "share_of_its_oxygens_on_Hf": 0.44}}, "Si_O_Si_bridges": 43, "oxygens_on_one_Si": 10, "O_O_bonds": 0}, "structure_from_the_learned_potentials": {"cell_angstrom": [10.5, 10.5, 30.0], "elements": "Si O O Si O O O O O O O O O O Si O O O O Si O Si O Si O O O Si O O Si O Si Si O O O O O Si O O Si Si Si Si Si O O O O O O Si Si O O O Si Si Si Si O O O O O O Si Si O O O O O Hf O O Hf Hf O O O Hf Hf O Hf O Hf O O Hf O O O O O O O O O O Hf Hf O Hf O Hf Hf Hf O O Hf O O O O O O O O Hf O O O O O O Hf O O Hf O Hf Hf O Hf O Hf Hf Hf O O O O O Pr Pr O Pr Pr O O Pr O O P P O O O O Pr O O O", "tags": "0110000011001011011111110101001001100110111010111110011011000011000001101222211212122212221112222212212111211111211122111211212112221111222121221111111111111111111111", "positions_angstrom": [[5.218, 5.362, 8.156], [9.988, 4.25, 14.907], [0.092, 3.836, 9.708], [4.324, 3.213, 6.267], [1.137, 1.319, 6.083], [6.629, 0.207, 6.286], [0.399, 10.289, 8.237], [4.559, 6.758, 7.597], [1.851, 5.614, 9.209], [3.57, 8.95, 13.442], [2.836, 3.386, 5.625], [2.194, 7.564, 6.813], [1.263, 8.292, 9.693], [7.838, 1.337, 8.403], [1.678, 3.92, 9.301], [8.939, 6.001, 10.02], [4.456, 1.588, 6.396], [9.352, 8.609, 10.275], [5.013, 5.471, 15.803], [6.576, 10.116, 13.474], [5.266, 5.613, 9.764], [4.536, 9.653, 9.59], [3.932, 10.286, 10.943], [0.076, 2.811, 14.378], [0.028, 6.51, 5.665], [9.575, 2.417, 13.193], [10.154, 7.907, 7.818], [7.069, 7.237, 12.898], [5.563, 3.87, 5.391], [4.366, 4.037, 7.69], [8.085, 2.021, 12.713], [4.326, 9.26, 6.444], [7.028, 4.199, 6.093], [9.296, 4.666, 9.204], [8.564, 6.994, 12.313], [3.38, 8.829, 8.809], [7.637, 2.713, 6.301], [5.477, 8.362, 10.079], [2.837, 1.021, 12.991], [1.472, 2.885, 6.362], [3.303, 6.928, 10.957], [4.082, 3.418, 13.47], [4.926, 6.972, 10.712], [0.607, 7.782, 6.495], [1.776, 6.87, 10.28], [0.201, 0.11, 6.616], [9.509, 7.107, 11.026], [1.546, 3.102, 13.822], [8.198, 1.667, 11.119], [5.318, 0.469, 12.965], [6.189, 9.476, 14.935], [1.792, 2.91, 7.953], [9.182, 0.542, 6.304], [2.963, 2.354, 13.925], [7.5, 2.198, 9.734], [9.522, 5.233, 7.714], [8.033, 3.7, 9.409], [6.919, 3.047, 13.125], [10.381, 8.952, 9.05], [7.81, 1.194, 6.801], [5.103, 0.162, 6.837], [3.623, 8.076, 7.384], [0.559, 6.668, 11.387], [5.936, 2.272, 9.992], [5.194, 0.178, 8.445], [0.514, 9.245, 5.781], [6.644, 5.122, 7.388], [0.252, 3.848, 5.889], [9.777, 5.136, 6.127], [3.837, 10.277, 12.61], [2.731, 3.434, 10.383], [8.309, 4.967, 5.405], [2.337, 1.956, 18.636], [5.472, 8.62, 22.784], [5.474, 5.901, 22.6], [1.976, 7.156, 24.182], [1.975, 5.902, 22.6], [6.862, 8.826, 12.596], [8.973, 6.235, 20.456], [5.47, 1.9, 24.173], [5.382, 4.772, 18.975], [3.721, 0.607, 24.538], [7.258, 2.082, 20.597], [7.222, 9.738, 23.07], [0.223, 4.493, 23.087], [1.97, 3.375, 22.791], [3.912, 8.654, 18.86], [7.219, 3.047, 24.607], [8.969, 1.9, 24.176], [8.972, 3.378, 22.795], [9.558, 6.18, 16.399], [3.756, 3.412, 19.359], [7.243, 10.067, 20.987], [7.222, 8.302, 24.604], [1.966, 0.652, 22.586], [8.976, 5.906, 22.606], [8.969, 0.653, 22.587], [1.974, 8.622, 22.783], [3.614, 7.235, 20.285], [0.22, 3.047, 24.609], [5.471, 0.649, 22.586], [5.409, 2.276, 18.884], [3.722, 4.49, 23.08], [2.068, 0.774, 20.428], [0.166, 4.821, 20.931], [5.506, 6.137, 20.445], [3.724, 8.304, 24.602], [2.006, 6.008, 20.539], [7.132, 3.545, 19.05], [0.112, 3.667, 19.129], [8.921, 4.857, 19.029], [5.709, 7.453, 18.752], [5.473, 7.154, 24.182], [7.217, 7.327, 20.791], [5.498, 10.006, 19.114], [3.435, 1.962, 15.438], [7.219, 0.606, 24.543], [3.726, 5.859, 24.555], [7.004, 6.77, 14.405], [7.085, 9.239, 17.146], [3.787, 4.761, 20.984], [3.723, 9.738, 23.066], [8.994, 2.312, 18.695], [2.031, 4.604, 19.12], [7.223, 5.859, 24.56], [6.44, 1.013, 16.342], [8.973, 8.625, 22.792], [0.195, 10.022, 20.81], [9.002, 1.054, 20.507], [5.473, 3.374, 22.788], [0.23, 5.86, 24.563], [1.969, 1.9, 24.174], [7.187, 4.804, 20.859], [5.474, 0.924, 20.507], [7.189, 8.818, 19.358], [0.136, 9.828, 17.164], [0.224, 9.74, 23.068], [0.218, 0.605, 24.543], [8.975, 7.157, 24.188], [0.027, 8.972, 18.996], [7.222, 4.492, 23.085], [2.07, 9.774, 18.96], [3.72, 3.048, 24.604], [0.227, 8.303, 24.602], [3.7, 2.066, 20.827], [4.547, 9.802, 16.765], [5.672, 3.28, 15.275], [2.174, 0.498, 16.741], [3.032, 7.778, 17.349], [7.171, 6.268, 16.617], [8.896, 0.837, 16.808], [0.355, 4.121, 17.17], [0.176, 1.673, 15.543], [3.442, 6.983, 15.292], [0.325, 2.07, 20.465], [7.844, 0.607, 13.591], [5.999, 10.048, 16.376], [0.117, 5.162, 16.045], [8.858, 7.67, 18.882], [1.427, 5.769, 15.565], [5.798, 6.551, 12.028], [8.825, 10.216, 18.999], [4.78, 3.548, 11.29], [7.187, 3.896, 17.033], [0.493, 7.252, 20.092], [3.72, 10.023, 20.923]]}, "structure_after_r2SCAN": {"cell_angstrom": [10.5, 10.5, 30.0], "elements": "Si O O Si O O O O O O O O O O Si O O O O Si O Si O Si O O O Si O O Si O Si Si O O O O O Si O O Si Si Si Si Si O O O O O O Si Si O O O Si Si Si Si O O O O O O Si Si O O O O O Hf O O Hf Hf O O O Hf Hf O Hf O Hf O O Hf O O O O O O O O O O Hf Hf O Hf O Hf Hf Hf O O Hf O O O O O O O O Hf O O O O O O Hf O O Hf O Hf Hf O Hf O Hf Hf Hf O O O O O Pr Pr O Pr Pr O O Pr O O P P O O O O Pr O O O", "tags": "0110000011001011011111110101001001100110111010111110011011000011000001101222211212122212221112222212212111211111211122111211212112221111222121221111111111111111111111", "positions_angstrom": [[5.218, 5.362, 8.156], [9.941, 5.1, 14.629], [0.033, 3.835, 9.698], [4.324, 3.213, 6.267], [1.137, 1.319, 6.083], [6.629, 0.207, 6.286], [0.399, 10.289, 8.237], [4.559, 6.758, 7.597], [1.79, 5.633, 9.206], [3.215, 9.714, 13.416], [2.836, 3.386, 5.625], [2.194, 7.564, 6.813], [1.254, 8.307, 9.707], [7.838, 1.337, 8.403], [1.612, 3.933, 9.284], [8.902, 6.014, 10.034], [4.456, 1.588, 6.396], [9.328, 8.631, 10.255], [4.72, 6.629, 15.744], [6.538, 10.318, 13.533], [5.231, 5.655, 9.77], [4.466, 9.741, 9.587], [3.732, 10.534, 10.798], [-0.061, 3.585, 14.215], [0.028, 6.51, 5.665], [9.241, 2.96, 13.342], [10.154, 7.907, 7.818], [7.037, 7.138, 12.966], [5.563, 3.87, 5.391], [4.366, 4.037, 7.69], [7.922, 2.274, 12.664], [4.326, 9.26, 6.444], [7.028, 4.199, 6.093], [9.253, 4.687, 9.197], [8.51, 7.103, 12.299], [3.38, 8.829, 8.809], [7.637, 2.713, 6.301], [5.389, 8.494, 10.221], [3.277, 1.895, 12.649], [1.472, 2.885, 6.362], [3.259, 6.96, 10.962], [3.889, 4.398, 13.258], [4.874, 7.03, 10.712], [0.607, 7.782, 6.495], [1.732, 6.873, 10.288], [0.201, 0.11, 6.616], [9.474, 7.14, 11.016], [1.342, 3.573, 13.421], [8.228, 1.849, 11.118], [5.432, 0.498, 12.607], [5.933, 10.213, 15.098], [1.792, 2.91, 7.953], [9.182, 0.542, 6.304], [2.907, 3.181, 13.674], [7.484, 2.243, 9.701], [9.522, 5.233, 7.714], [7.965, 3.751, 9.336], [6.658, 3.254, 12.881], [10.381, 8.952, 9.05], [7.81, 1.194, 6.801], [5.103, 0.162, 6.837], [3.623, 8.076, 7.384], [0.515, 6.69, 11.402], [5.924, 2.248, 9.92], [5.194, 0.178, 8.445], [0.514, 9.245, 5.781], [6.644, 5.122, 7.388], [0.252, 3.848, 5.889], [9.777, 5.136, 6.127], [3.802, 10.82, 12.422], [2.643, 3.456, 10.365], [8.309, 4.967, 5.405], [2.257, 3.29, 18.548], [5.386, 10.046, 22.722], [5.387, 7.327, 22.538], [1.889, 8.582, 24.12], [1.888, 7.328, 22.538], [6.796, 8.754, 13.214], [8.856, 7.564, 20.37], [5.384, 3.326, 24.111], [5.344, 6.122, 18.853], [3.634, 2.033, 24.476], [7.153, 3.426, 20.568], [7.135, 11.164, 23.008], [0.136, 5.919, 23.026], [1.883, 4.802, 22.729], [3.823, 9.924, 18.594], [7.132, 4.474, 24.546], [8.883, 3.326, 24.114], [8.885, 4.805, 22.733], [9.142, 7.057, 16.027], [3.654, 4.746, 19.259], [7.174, 11.429, 20.928], [7.135, 9.728, 24.542], [1.879, 2.078, 22.525], [8.89, 7.333, 22.544], [8.882, 2.08, 22.525], [1.888, 10.048, 22.722], [3.514, 8.558, 20.078], [0.133, 4.473, 24.547], [5.384, 2.076, 22.524], [5.298, 3.577, 18.858], [3.635, 5.916, 23.018], [1.986, 2.129, 20.363], [0.058, 6.184, 20.845], [5.408, 7.494, 20.335], [3.637, 9.73, 24.541], [1.916, 7.345, 20.454], [7.038, 4.807, 19.021], [0.003, 5.01, 19.028], [8.785, 6.189, 18.922], [5.654, 8.757, 18.569], [5.386, 8.58, 24.121], [7.085, 8.681, 20.708], [5.364, 11.262, 19.158], [3.29, 2.866, 15.197], [7.132, 2.032, 24.481], [3.639, 7.285, 24.493], [6.965, 6.204, 14.293], [7.033, 10.79, 17.156], [3.71, 6.132, 20.885], [3.636, 11.165, 23.004], [8.865, 3.627, 18.661], [1.913, 5.951, 19.0], [7.137, 7.285, 24.498], [6.354, 2.171, 15.765], [8.887, 10.051, 22.73], [0.118, 11.41, 20.771], [8.909, 2.404, 20.452], [5.386, 4.801, 22.726], [0.144, 7.286, 24.501], [1.882, 3.326, 24.113], [7.098, 6.169, 20.804], [5.344, 2.248, 20.462], [7.1, 10.167, 19.287], [0.004, 11.066, 17.15], [0.137, 11.167, 23.006], [0.131, 2.032, 24.481], [8.889, 8.583, 24.126], [-0.054, 10.303, 18.972], [7.135, 5.919, 23.023], [2.029, 11.078, 18.93], [3.633, 4.474, 24.542], [0.14, 9.729, 24.54], [3.574, 3.469, 20.759], [4.49, 11.228, 16.819], [5.671, 4.54, 14.832], [2.035, 1.743, 16.73], [2.858, 9.19, 17.085], [6.799, 7.181, 16.602], [8.723, 2.128, 16.801], [0.102, 5.23, 17.014], [0.114, 2.72, 15.574], [3.034, 8.034, 15.138], [0.238, 3.442, 20.363], [7.802, 0.828, 13.51], [5.885, 11.299, 16.241], [-0.193, 6.135, 15.782], [8.79, 9.004, 18.861], [1.072, 6.854, 15.354], [5.768, 6.634, 12.012], [8.74, 11.552, 18.964], [4.698, 3.53, 11.179], [6.981, 4.926, 16.981], [0.438, 8.595, 20.031], [3.615, 11.46, 20.941]]}, "notes_on_the_results": {"known_limit": "Where our DFT code holds a lanthanide's 4f shell in the core, it uses pslibrary's PAW files with an added f projector. That projector was set by agreement with VASP, so a repeat in VASP isn't wholly independent. "}, "run_times": ["melt and quench of 2 cells with the learned potential PET-MAD, 64 runs (166 atoms): 2,110 to 5,185 s each on 4 vCPUs (AMD EPYC, Intel Xeon).", "r²SCAN relaxation in our DFT code, 127 runs (166 atoms): 153 to 1,042 s each on 16 vCPUs (AMD EPYC, Intel Xeon).", "HSE06 single point in our DFT code, 4 runs (166 atoms): 473 to 722 s each on 16 vCPUs (AMD EPYC)."]}